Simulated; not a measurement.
{"material": "amorphous SiO₂/largely crystalline HfO₂ with an oxide layer of 50% Al and 50% Ra", "family": "dipole layers between amorphous silica and largely crystalline hafnia", "design": {"dopant": "Ra", "codopant": "Al", "share": 50}, "added_cations_1e14_per_cm2": {"Al": 3.63, "Ra": 3.63}, "method": "Learned potentials made this structure. NEP89 quenched the two films, and PET-MAD relaxed them, and then, with every mass set to 25 u, melted the middle of the stack at 5000 K, held it at 3200 K for 4.5 ps, cooled it to 1400 K in 9 ps and then to 100 K, and relaxed it. r²SCAN at 500 eV (PAW, Γ point, dipole correction) then relaxed it for up to 12 steps, towards 0.12 eV/Å. Atoms tagged 0 stayed where the potentials put them, and those tagged 2 moved as one body. The undoped stacks' and crystalline oxides' values were calculated beforehand in the DFT code, with the same PAW files. A threshold shift is the vacuum step of a blank, which is the same stack with a layer of HfO₂, less this stack's.", "check_against_measurements": "This method missed its check: for six elements, differences between mean shifts were 0.32 V off, where 0.25 was allowed and predicting no change gives 0.44. That supports a large change's direction, and not its size. The other quantities are unchecked. Measured with Al alone, in other stacks: +40 mV for each 10¹⁴/cm² (Suarez-Segovia et al., IEEE Electron Device Letters), and +0.12 V for 0.56 nm of its oxide (Zheng et al., IEEE Transactions on Electron Devices, 2022). No measured shift was compared for Ra.", "limits": "There is no silicon channel, gate metal or fixed charge, and the layer was put at the interface by hand. The potentials have no explicit long-range electrostatics. PET-MAD's energies favour large dipoles more than r²SCAN's do, so it probably exaggerates differences between layers. The slab's free faces can set its gap. The melt's height is fixed by an assumed volume for each oxide, which the added thickness mostly repeats.", "note": "This is one small glass. Its step scatters from glass to glass by 0.6 to 1.2 V, depending on the layer, so only the mean of many is a prediction. A state's shares are as the DFT code divides it among the atoms, and another division would give other shares.", "zero_of_the_shifts": "The blank only adds HfO₂ to HfO₂, which should shift nothing, yet its vacuum step lies 0.26 ± 0.05 V from that of the stack with no layer, for an unknown cause. So the zero of these shifts is unsure by about that much, and those from the blank were mostly more negative than the measured ones.", "threshold_shift_of_all_cells_V": {"mean": -0.494, "standard_error": 0.077, "cells": 127, "mean_from_the_stack_with_no_layer": -0.227}, "r2SCAN": {"vacuum_step_hafnia_less_silica_eV": -1.79, "slab_gap_eV": 3.625, "highest_filled_state_shares": {"O": 0.93, "Si": 0.0, "Hf": 0.03, "Al": 0.01, "Ra": 0.03}, "lowest_empty_state_shares": {"O": 0.39, "Si": 0.0, "Hf": 0.61, "Al": 0.0, "Ra": 0.0}, "threshold_shift_V": 0.22, "largest_force_left_eV_per_angstrom": 0.093, "dopants": {"Al": {"effective_coordination_number": 3.89, "oxygen_bond_angstrom": 1.76, "share_of_its_oxygens_on_Si": 0.29, "share_of_its_oxygens_on_Hf": 0.71}, "Ra": {"effective_coordination_number": 6.6, "oxygen_bond_angstrom": 2.877, "share_of_its_oxygens_on_Si": 0.2, "share_of_its_oxygens_on_Hf": 0.92}}, "Si_O_Si_bridges": 44, "oxygens_on_one_Si": 8, "O_O_bonds": 0}, "structure_from_the_learned_potentials": {"cell_angstrom": [10.5, 10.5, 29.0], "elements": "O Si Si O O Si Si O O Si O O O O O O Si Si O O O O O Si O O O O O Si O O Si Si Si O O O O O Si O Si O O Si O Si O O O O O O Si Si Si O Si O Si O O O O O Si Si Si O O O O O O O Hf O O Hf Hf O Hf O Hf O O Hf O O O Hf O O Hf O Hf O O Hf O O O O Hf O O O Hf Hf O O O Hf O Hf O Hf O O O Hf O Hf O Hf O O O Hf O O Hf O O Hf O Hf O O O Hf O O O Al O Al O O Ra Al Ra O O O O O Ra O Ra Al", "tags": "011101101001001000001100111100000101100011010011010001100011010011011000122121121211212112122221111211222212211222212111211221121211122122112122111111111111111111", "positions_angstrom": [[3.617, 1.126, 7.221], [9.599, 2.968, 13.264], [0.688, 4.851, 11.81], [8.358, 1.188, 10.212], [2.63, 7.328, 5.394], [7.086, 5.883, 11.515], [2.784, 2.413, 11.346], [6.095, 4.151, 5.631], [2.861, 7.766, 18.471], [1.507, 3.139, 6.017], [9.418, 0.23, 5.848], [1.827, 8.453, 9.704], [2.141, 4.634, 5.778], [0.182, 6.115, 5.84], [6.137, 2.898, 9.986], [10.441, 2.784, 5.685], [6.279, 2.517, 5.821], [1.749, 6.162, 6.17], [7.219, 9.412, 6.7], [8.988, 1.961, 7.771], [2.316, 1.165, 12.263], [9.764, 4.04, 12.095], [2.459, 2.173, 5.12], [8.832, 9.543, 6.801], [0.471, 5.747, 10.486], [4.51, 8.586, 10.93], [5.86, 6.406, 10.611], [0.721, 9.556, 11.857], [9.32, 8.074, 6.404], [2.61, 7.685, 8.49], [4.846, 8.746, 6.161], [6.202, 2.205, 7.42], [6.778, 5.261, 6.622], [7.975, 0.83, 11.744], [9.443, 6.507, 6.776], [0.915, 5.827, 13.066], [2.839, 9.316, 13.311], [1.699, 2.822, 7.612], [9.465, 6.393, 8.408], [7.808, 2.2, 5.37], [0.542, 9.283, 10.287], [6.554, 4.407, 12.102], [3.26, 8.761, 5.937], [9.83, 8.179, 10.264], [5.09, 1.649, 5.105], [9.194, 1.832, 6.146], [2.859, 1.856, 9.811], [1.644, 10.324, 12.906], [9.324, 9.931, 8.299], [8.385, 5.868, 10.593], [3.969, 6.852, 8.803], [2.619, 8.9, 7.415], [6.53, 4.688, 8.121], [0.304, 0.377, 9.771], [5.855, 3.022, 11.554], [3.077, 2.262, 8.248], [6.088, 8.315, 7.067], [6.265, 6.781, 6.577], [9.682, 6.591, 9.967], [1.837, 3.727, 11.508], [3.602, 1.123, 5.59], [4.278, 2.896, 11.856], [8.343, 5.433, 6.277], [1.749, 6.509, 7.778], [0.754, 10.431, 14.268], [7.493, 6.766, 12.804], [5.746, 3.326, 8.498], [9.402, 0.869, 9.002], [5.084, 7.578, 9.818], [5.972, 8.356, 8.7], [3.092, 10.142, 5.087], [4.138, 3.494, 8.348], [6.885, 6.167, 20.126], [0.325, 7.864, 21.889], [0.374, 9.615, 23.844], [5.298, 8.699, 17.315], [1.74, 9.613, 22.369], [8.731, 3.311, 14.598], [5.482, 10.141, 13.303], [6.988, 2.606, 22.388], [1.343, 7.822, 19.587], [5.577, 0.861, 21.899], [9.601, 4.1, 16.512], [6.957, 2.566, 20.214], [9.58, 4.358, 23.48], [10.466, 2.163, 16.311], [8.432, 9.611, 23.909], [0.378, 4.352, 19.787], [1.684, 2.763, 20.174], [8.1, 4.356, 22.101], [7.676, 9.534, 20.277], [6.988, 6.108, 22.387], [3.175, 9.611, 23.904], [8.434, 6.111, 23.909], [1.739, 2.612, 22.366], [9.53, 9.821, 16.356], [6.847, 9.647, 16.688], [0.767, 7.531, 15.592], [7.702, 8.184, 15.321], [6.992, 9.608, 22.383], [1.836, 9.687, 20.24], [7.903, 4.321, 17.617], [5.618, 2.607, 23.86], [5.573, 4.356, 21.901], [1.738, 6.113, 22.369], [2.854, 7.864, 22.085], [2.965, 0.889, 18.085], [8.103, 7.858, 22.096], [9.578, 7.86, 23.479], [9.474, 7.85, 16.513], [9.322, 5.746, 19.94], [5.574, 7.852, 21.901], [8.433, 2.606, 23.913], [9.581, 0.86, 23.478], [5.619, 6.105, 23.86], [8.343, 7.615, 19.686], [0.323, 4.362, 21.888], [8.315, 0.974, 19.661], [9.368, 2.996, 19.714], [0.995, 4.5, 15.442], [0.376, 2.613, 23.845], [4.428, 2.202, 16.449], [0.413, 4.621, 17.887], [4.322, 4.361, 23.482], [5.618, 9.609, 23.85], [7.814, 4.305, 19.588], [1.703, 5.958, 20.247], [2.857, 0.861, 22.083], [9.32, 5.91, 15.576], [4.322, 7.86, 23.482], [7.203, 0.541, 18.107], [5.32, 0.402, 15.954], [1.441, 0.965, 19.341], [2.853, 4.365, 22.085], [0.374, 6.111, 23.846], [9.632, 0.775, 15.041], [0.328, 0.866, 21.887], [4.323, 0.86, 23.48], [7.612, 0.297, 14.794], [10.097, 0.545, 18.933], [8.105, 0.859, 22.093], [7.008, 8.605, 13.493], [3.176, 2.612, 23.896], [3.176, 6.114, 23.901], [4.722, 3.932, 17.274], [4.368, 8.9, 12.642], [5.205, 7.692, 13.632], [6.023, 1.003, 14.305], [7.861, 9.78, 12.062], [2.815, 2.076, 15.454], [4.275, 5.519, 19.191], [0.52, 6.018, 14.737], [2.9, 9.17, 16.01], [5.566, 2.641, 14.802], [6.652, 1.744, 12.239], [10.184, 7.896, 18.546], [7.78, 7.929, 17.861], [9.091, 1.47, 12.771], [6.338, 5.201, 15.08], [0.527, 2.45, 13.777], [4.714, 9.807, 19.533], [1.33, 2.828, 15.253]]}, "structure_after_r2SCAN": {"cell_angstrom": [10.5, 10.5, 29.0], "elements": "O Si Si O O Si Si O O Si O O O O O O Si Si O O O O O Si O O O O O Si O O Si Si Si O O O O O Si O Si O O Si O Si O O O O O O Si Si Si O Si O Si O O O O O Si Si Si O O O O O O O Hf O O Hf Hf O Hf O Hf O O Hf O O O Hf O O Hf O Hf O O Hf O O O O Hf O O O Hf Hf O O O Hf O Hf O Hf O O O Hf O Hf O Hf O O O Hf O O Hf O O Hf O Hf O O O Hf O O O Al O Al O O Ra Al Ra O O O O O Ra O Ra Al", "tags": "011101101001001000001100111100000101100011010011010001100011010011011000122121121211212112122221111211222212211222212111211221121211122122112122111111111111111111", "positions_angstrom": [[3.617, 1.126, 7.221], [9.784, 2.953, 13.264], [0.826, 4.848, 11.776], [8.436, 1.214, 10.216], [2.63, 7.328, 5.394], [7.133, 5.846, 11.47], [2.874, 2.372, 11.332], [6.095, 4.151, 5.631], [3.359, 7.673, 18.43], [1.507, 3.139, 6.017], [9.418, 0.23, 5.848], [1.871, 8.448, 9.718], [2.141, 4.634, 5.778], [0.182, 6.115, 5.84], [6.174, 2.879, 9.968], [10.441, 2.784, 5.685], [6.279, 2.517, 5.821], [1.749, 6.162, 6.17], [7.219, 9.412, 6.7], [8.988, 1.961, 7.771], [2.421, 1.124, 12.247], [9.91, 4.052, 12.12], [2.459, 2.173, 5.12], [8.832, 9.543, 6.801], [0.55, 5.728, 10.448], [4.64, 8.505, 10.993], [5.921, 6.319, 10.519], [0.809, 9.539, 11.866], [9.32, 8.074, 6.404], [2.61, 7.685, 8.49], [4.846, 8.746, 6.161], [6.202, 2.205, 7.42], [6.778, 5.261, 6.622], [8.101, 0.831, 11.753], [9.443, 6.507, 6.776], [1.132, 5.822, 13.013], [2.984, 9.282, 13.282], [1.699, 2.822, 7.612], [9.465, 6.393, 8.408], [7.808, 2.2, 5.37], [0.586, 9.272, 10.304], [6.621, 4.382, 12.088], [3.26, 8.761, 5.937], [9.886, 8.152, 10.278], [5.09, 1.649, 5.105], [9.194, 1.832, 6.146], [2.9, 1.813, 9.796], [1.784, 10.271, 12.901], [9.324, 9.931, 8.299], [8.467, 5.812, 10.6], [3.969, 6.852, 8.803], [2.619, 8.9, 7.415], [6.53, 4.688, 8.121], [0.345, 0.352, 9.755], [5.942, 2.985, 11.545], [3.077, 2.262, 8.248], [6.088, 8.315, 7.067], [6.265, 6.781, 6.577], [9.742, 6.564, 9.962], [1.949, 3.705, 11.458], [3.602, 1.123, 5.59], [4.367, 2.838, 11.843], [8.343, 5.433, 6.277], [1.749, 6.509, 7.778], [0.914, 10.404, 14.267], [7.514, 6.762, 12.737], [5.746, 3.326, 8.498], [9.44, 0.867, 8.996], [5.12, 7.532, 9.812], [5.972, 8.356, 8.7], [3.092, 10.142, 5.087], [4.138, 3.494, 8.348], [7.534, 6.06, 20.168], [0.997, 7.761, 21.885], [1.046, 9.513, 23.839], [5.854, 8.606, 17.375], [2.412, 9.511, 22.364], [8.965, 3.273, 14.636], [5.648, 10.148, 13.324], [7.66, 2.504, 22.383], [1.877, 7.71, 19.557], [6.249, 0.759, 21.894], [10.004, 4.089, 16.528], [7.616, 2.465, 20.252], [10.252, 4.255, 23.475], [10.754, 2.151, 16.287], [9.104, 9.508, 23.905], [1.021, 4.267, 19.754], [2.31, 2.669, 20.188], [8.772, 4.254, 22.096], [8.294, 9.433, 20.272], [7.66, 6.005, 22.383], [3.847, 9.509, 23.899], [9.106, 6.008, 23.905], [2.411, 2.51, 22.362], [9.68, 9.833, 16.379], [7.299, 9.653, 16.678], [1.134, 7.514, 15.544], [8.043, 8.143, 15.257], [7.664, 9.506, 22.378], [2.437, 9.565, 20.237], [8.362, 4.254, 17.695], [6.29, 2.504, 23.855], [6.245, 4.254, 21.896], [2.41, 6.011, 22.364], [3.526, 7.761, 22.08], [3.464, 0.866, 18.097], [8.775, 7.756, 22.091], [10.25, 7.757, 23.474], [9.86, 7.84, 16.458], [9.982, 5.667, 19.955], [6.246, 7.75, 21.896], [9.105, 2.504, 23.908], [10.253, 0.758, 23.474], [6.291, 6.003, 23.855], [8.941, 7.519, 19.643], [0.995, 4.26, 21.883], [8.884, 0.866, 19.643], [10.013, 2.903, 19.716], [1.355, 4.462, 15.364], [1.048, 2.51, 23.84], [4.649, 2.102, 16.514], [0.878, 4.554, 17.861], [4.994, 4.258, 23.477], [6.29, 9.507, 23.846], [8.455, 4.217, 19.652], [2.34, 5.868, 20.241], [3.529, 0.759, 22.078], [9.691, 5.881, 15.586], [4.994, 7.757, 23.477], [7.699, 0.475, 18.153], [5.68, 0.35, 16.045], [1.989, 0.863, 19.402], [3.525, 4.263, 22.081], [1.046, 6.008, 23.841], [9.854, 0.783, 15.038], [1.0, 0.764, 21.883], [4.995, 0.757, 23.475], [7.848, 0.275, 14.753], [10.671, 0.425, 18.925], [8.777, 0.757, 22.088], [7.18, 8.586, 13.517], [3.848, 2.51, 23.891], [3.848, 6.011, 23.896], [5.037, 3.83, 17.286], [4.538, 8.891, 12.689], [5.343, 7.755, 13.797], [6.23, 0.963, 14.348], [7.993, 9.778, 12.057], [3.053, 1.958, 15.468], [4.901, 5.475, 19.183], [0.854, 5.998, 14.711], [3.479, 8.985, 15.976], [5.736, 2.571, 14.806], [6.783, 1.743, 12.225], [10.73, 7.839, 18.479], [8.295, 7.771, 17.86], [9.246, 1.48, 12.744], [6.684, 5.06, 15.054], [0.715, 2.426, 13.751], [5.256, 9.7, 19.582], [1.615, 2.767, 15.184]]}, "run_times": ["melt and quench of 2 cells with the learned potential PET-MAD, 64 runs (162 atoms): 1,942 to 4,843 s each on 4 vCPUs (AMD EPYC, Intel Xeon).", "r²SCAN relaxation, 128 runs (162 atoms): 213 to 3,487 s each on 16 vCPUs (AMD EPYC, Intel Xeon).", "HSE06 single point, 4 runs (162 atoms): 489 to 642 s each on 16 vCPUs (AMD EPYC)."]}